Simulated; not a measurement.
{"formula": "CeY2PuO8", "space_group": "Pmmm", "property": "electric field gradients and quadrupole couplings", "method": {"name": "r²SCAN+U (U = 1 eV on Ce and 1 eV on Pu)", "program": "dft", "known_error": "In our tests on 74 crystals, none a known magnet or with a U, 83 quadrupole couplings lay typically 10% from the measured ones, but small ones can be far off, and in four salts with nearly degenerate d orbitals Fe's Mössbauer splittings were mostly 1.6 to 3 times too large."}, "notes": ["The gradients are for atoms at rest. Vzz is the tensor's principal value of largest size. A coupling is the size of eQVzz/h, for the isotope's tabulated quadrupole moment Q (Stone, IAEA, INDC(NDS)-0833, 2021). A site's number counts its element's sites in the structure's order.", "Spin–orbit coupling is left out, which can move the gradients at and beside Ce and Pu. In our tests it moved some heavy elements' by next to nothing, and Bi's in Bi₂Se₃ by over half.", "The gradients are those of the magnetic state, whose order, uneven filling of the orbitals or slight distortion can give a site a gradient or an asymmetry that the structure's symmetry forbids. Where it makes a site's atoms differ, the largest is given. An NQR line leaves out the hyperfine field of that order, which would split it.", "The remaining notes are on the crystal's structure and ground state.", "In our tests on UO₂, CeO₂ and CeF₃, the gap in r²SCAN+U was about 1 to 3 eV too narrow (against the measured gaps in Chen and Kaltsoyannis, J. Phys. Chem. C 126, 11426, 2022; Lukens et al., Chemical Science, 2023; and Itoh et al., Journal of Luminescence, 2009).", "r²SCAN+U can choose the wrong magnetic order, or give one to a crystal that really has none."], "caution": "Some of these results are doubtful; see the notes after them.", "values": {"sites": {"Ce": {"Vzz_1e21_V_per_m2": null}, "Y": {"Vzz_1e21_V_per_m2": 3.04, "asymmetry": 0.2}, "Pu": {"Vzz_1e21_V_per_m2": null}, "O1": {"Vzz_1e21_V_per_m2": 2.04, "asymmetry": 0.39, "Vzz_axis": "along a", "isotope": "17O", "quadrupole_coupling_size_MHz": 1.26, "highest_NQR_line_MHz": 0.368}, "O2": {"Vzz_1e21_V_per_m2": -3.64, "asymmetry": 0.88, "Vzz_axis": "along c", "isotope": "17O", "quadrupole_coupling_size_MHz": 2.25, "highest_NQR_line_MHz": 0.608}, "O3": {"Vzz_1e21_V_per_m2": 5.08, "asymmetry": 0.06, "Vzz_axis": "towards a neighbouring Pu", "isotope": "17O", "quadrupole_coupling_size_MHz": 3.14, "highest_NQR_line_MHz": 0.942}}}, "structure": {"cell": {"a": 3.809, "b": 5.351, "c": 7.484}, "sites": [["Ce", "1a", 0, 0, 0], ["Y", "2t", 0.5, 0.5, 0.2529], ["Pu", "1c", 0, 0, 0.5], ["O", "2o", 0.5, 0.2487, 0], ["O", "2p", 0.5, 0.231, 0.5], ["O", "4u", 0, 0.2404, 0.2696]], "relaxed_in": "r²SCAN+U (U = 1 eV on Ce and 1 eV on Pu)", "starting_structure": "a calculated one from the Alexandria database"}, "ground_state": {"method": "r²SCAN+U", "program": "dft", "energy_above_hull_meV_per_atom": 65, "magnetic_order": "antiferromagnetic", "kind_of_order_is_decided_in_this_method": false}, "notes_on_the_results": {"notes": ["In 10²¹ V/m², Vzz comes out as −8.62 (asymmetry 0.09) at Ce and −10.7 (asymmetry 0.59) at Pu. That isn't given as a value, since the f shell may be partly filled, and this calculation can't be relied on for which of its orbitals are filled.", "By Löwdin's projections, O1's p orbital along the axis of Vzz holds 1.59 electrons, and the two across it 1.65 each on average; O2's p orbital along the axis of Vzz holds 1.67 electrons, and the two across it 1.57 each on average; O3's p orbital along the axis of Vzz holds 1.51 electrons, and the two across it 1.65 each on average. These counts move charge from anions to cations, so they compare only between sites with like neighbours, and to about 0.03 electron. In our tests an imbalance of under 0.2 electron followed the gradient poorly.", "Where the asymmetry is near 1, Vzz's sign and axis say little.", "The remaining notes are on the crystal's structure and ground state.", "The ground state's moments on plutonium are the spins alone, without the orbital moments that spin–orbit coupling brings. The real moments on plutonium, and their order, may be quite different, or they may vanish.", "The magnetic order is undecided, since the lowest states are too close to rank with confidence.", "The gap depends on the order: in r²SCAN+U and on the same k-points, another state, with a net moment of 2.0 μB per formula unit, has a gap that is 0.19 eV narrower.", "The electrons with a U may settle in several states, and this is the lowest that a search found in this cell."]}, "run_times": {"this_property": ["r²SCAN+U single point with electric field gradients (24 atoms, 120 k-points, spin-polarised): 75 s on 16 vCPUs (Intel Xeon).", "r²SCAN+U single point (24 atoms, 120 k-points, spin-polarised): 54 s on 16 vCPUs (Intel Xeon).", "Together these used 34 vCPU-minutes."]}}